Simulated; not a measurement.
{"formula": "La3AgZn2", "space_group": "P4/mmm", "property": "magnetic ground state among collinear orders", "method": {"name": "r²SCAN", "program": "dft", "known_error": "On metals with no moment on V to Ni or in an f shell in our tests, it told rightly whether a magnet has a net moment or is an antiferromagnet in 4 of 7, gave moments to 7 of 18 that have no magnetic order, and made weak magnets' moments several times too large. Its competing phases and elements may have used any of our builds. Put on one zero, their energies agreed within 0.13 meV per atom in nine of ten, but about one magnetic run in fifty ended in another state."}, "notes": ["The moments are spins alone, and a site's is that within a sphere whose radius is about 0.4 of its atom's shortest bond.", "A label such as La1 counts that element's sites, in the structure's order.", "The polarisation is averaged over about 0.1 eV."], "caution": "Some of these results are doubtful; see the notes after them.", "structure": {"cell": {"a": 3.789, "c": 11.225}, "sites": [["La", "1a", 0, 0, 0], ["La", "2g", 0, 0, 0.3249], ["Ag", "1d", 0.5, 0.5, 0.5], ["Zn", "2h", 0.5, 0.5, 0.1611]], "relaxed_in": "r²SCAN", "starting_structure": "a calculated one from the Alexandria database"}, "values": {"magnetic_order": "ferromagnetic", "kind_of_order_is_decided_in_this_method": false, "net_moment_μB_per_formula_unit": 0.59, "magnetisation_T": 0.043, "site_moments_μB": {"La1": 0.05, "La2": 0.11}, "spin_polarisation_at_fermi_level_percent": 13, "list_of_orders": [{"order": "parallel spins", "energy_meV_per_magnetic_atom": 0}, {"order": "no moments", "energy_meV_per_magnetic_atom": 2.9}]}, "ground_state": {"method": "r²SCAN", "program": "dft", "energy_above_hull_meV_per_atom": 0}, "notes_on_the_results": {"notes": ["By their coarse meshes of k-points, the list's energies can be several meV off.", "The magnetic order is undecided, since the lowest states are too close to rank with confidence. One of them has no moments, and the values are for another. DFT often gives a metal weak moments that the real one lacks, so this one's may not be real.", "No state is clearly lower than this one, of those found from eight collinear starts. The list's distances and energies, per magnetic atom, are from rougher runs with fewer k-points, on the structure relaxed from parallel spins. With the full k-points, and relaxed only where that promised a gain, the best other state lies 3.9 meV per magnetic atom higher. One rougher run, whose opposed spins are slight within the atomic spheres, ended 0.9 meV per magnetic atom above parallel spins, and isn't counted among the other states. The atoms that count as magnetic here are 2/3 of the La."]}}